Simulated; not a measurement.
{"defect": "a dangling bond on Ge, backed by two Si and one Ge", "passivant": "OH", "place": "0.5 Å into the Si₀.₅Ge₀.₅ from interface 2, relaxed Si₀.₅Ge₀.₅(001) under SiO₂", "stack": "SiO₂ on relaxed Si₀.₅Ge₀.₅(001)", "series": ["one dangling bond's passivants (at H109, a dangling bond on Ge, backed by two Si and one Ge) in a stack of SiO₂ on relaxed Si₀.₅Ge₀.₅(001), by the passivant", "OH on the dangling bonds in a stack of SiO₂ on relaxed Si₀.₅Ge₀.₅(001)", "OH, at the dangling bond that H109 leaves in a stack of SiO₂ on relaxed Si₀.₇₅Ge₀.₂₅(001), and in stacks of the same bonding, by the channel's share of Ge"], "model": "The clean cell has 212 atoms and is 11.1 × 11.1 Å in the plane. It repeats 18 Å of Si₀.₅Ge₀.₅ and 12 Å of amorphous SiO₂, with no vacuum. In the plane the Si₀.₅Ge₀.₅ has r²SCAN's lattice constant (a = 5.550 Å). The alloy is ordered, but its atoms that bond to the film's anions are all Si, and those that bear H are Ge. Its band edges are those of a 16-atom cell, which in r²SCAN lay within 0.06 eV (about 10% of the gap) of the mean of six random 64-atom ones. The film is one small, fully bonded network of about 2.2 g/cm³, which stands in for the glass. The channel's atoms with one, two and three bonds to O number 5, 2 and 1 at interface 1, and 4, 3 and 2 at interface 2. The cell is one of 48 networks that were annealed by switching bonds under a model of springs, with four H atoms on chosen sorts of site. The learned potential PET-MAD relaxed the lowest, and r²SCAN chose among eight for a low energy, a clean gap, a small field in the channel and a usual density. The cell was aged until 47 anneals and pushes with PET-MAD proposed nothing that r²SCAN put 0.01 eV lower. r²SCAN then relaxed its atoms and its period. A real interface has many local structures, and this is only one.", "method": "Plane-wave PAW DFT in our DFT code, with waves that fade out about a cutoff of 510 eV and end at 561, the one k-point (¼, ¼, ¼) and 0.01 eV of Gaussian smearing. The meta-GGA r²SCAN and the screened hybrid HSE06 each relaxed all the atoms, at a fixed lattice. The learned potential PET-MAD, which knows no charge, relaxed 10 starts of the bare defect and 50 with the passivant, and proposed their forms. Rough neutral single points, and then the relaxed states' orbitals, suggested which charges could be stable with the Fermi level between about -1.6 and 2.5 eV on HSE06's scale below. No charge past ±4 was tried, nor past ±2 in a cell that differs from the clean one only by an O atom or an added H. r²SCAN relaxed the likeliest forms, and any that were built by rule, with the charge +1, 0 or −1 when bare and 0, −1 or −2 with the passivant. In each charge that the passivated one held, it also relaxed any new form among the lowest two that another learned potential found from those forms and 32 or more distortions. For the passivated defect that search had two rounds, whose starts and forms are counted together, repeats included. The second had more and other distortions, and handed up to twice as many forms to r²SCAN. HSE06 relaxed the lowest of them, and further starts. Each charge's lowest state was then solved again with a free spin and a search for lower electronic states. A charge counts only if it stays at the defect, and its periodic images are removed by this study's own solution of Komsa and Pasquarello's model for layered dielectrics. The single points are only of the charges that HSE06 holds. So small a cell can't show a shallow level. A layer's band edges are calculated apart, in the same functional on a k-mesh, and lined up by the potential at its inner atoms. They are the bulk material's, and lack a thin layer's confinement, though a monolayer's are those of the lone sheet. A crystal's have r²SCAN's shift from spin–orbit coupling, which nothing else has, and a glass's lie in the tails of its bands. No energy has vibrations or temperature.", "known_errors": "Against 10 measured activation energies of H₂'s reaction with dangling bonds and of the H's loss, with zero-point terms, HSE06 was 0.35 eV off on average (16% of their size). That missed our marks, but beat predicting no change between like cases. The others' mean misses were: HISS 0.36 eV (17%), r²SCAN 0.39 eV (18%). At the Si and Ge of a channel, its barriers counted from H₂ in the gas were on average 0.33 eV too low (21%), and its energies to free an H atom 0.48 eV too high (18%). Some of the measured barriers count from H₂ dissolved in the oxide, which could move that first error by 0.1 eV (6%) either way. Those are all in Si, SiGe, SiC or SiO₂, and no other material's, passivant's or step's energy was checked. r²SCAN's anharmonic X–H stretches were on average 2.6% from 12 measured ones, some of them on free surfaces. That failed our check, as it did no better between like cases than predicting no change. Against 10 measured levels of dangling bonds at Si and SiC under SiO₂, HSE06 was 0.58 eV off on average (28% of the gap). That failed our check, as it did no better between like cases than predicting no change. On Si its +1/0 levels were on average 0.31 eV too low (28%), and its 0/−1 levels 0.13 eV too high (12%). On SiC those of a C adatom over a second-layer C, which may not be the measured centre, were 2.01 eV too high (62%). Against 46 measured levels of main-group defects in bulk crystals, placed in the middle of such stacks' channels, HSE06 gave a value for 43, and was 0.13 eV off on average (7% of the gap). That missed our marks, but beat predicting no change between like cases. Against 24 measured levels of transition metals placed likewise, HSE06 was 0.18 eV off on average (13% of the gap). That passed our check. Against 9 measured levels in insulators, which are less surely assigned, HSE06 gave a value for 7, and was 0.54 eV off on average (8% of the insulator's calculated gap), mostly too low. That missed our marks, but beat predicting no change between like cases. Against 36 measured valence offsets at insulators, HSE06 was 0.73 eV off on average (36% of their size), mostly too low. That missed our marks, but beat predicting no change between like cases. HSE06's isotropic hyperfine couplings were a median of 22% from 9 measured ones. That missed our marks, but beat predicting no change between like cases. This stack's HSE06 barrier for electrons from Si₀.₅Ge₀.₅ into amorphous SiO₂, as a mean over its interfaces, is 0.82 eV (27%) under one laboratory's measurement. A 4×4 k-mesh moved r²SCAN's formation energies of seven defects by up to 0.03 eV (about 1%) in a stack on Si that is 12 Å wide, and a Si vacancy's by 0.18 eV (about 5%) in one of 11 Å. The search for forms had one round unless the method says two, and it can miss a lower one, above all in a glass. After one round, a harder search put some charge over 0.1 eV lower in r²SCAN in 18 of 70 random defects, by 0.55 eV on average (19% of those formation energies) and up to 1.3. After two, a third round did so in 8 of 50 others, by 0.47 eV on average (23% of those formation energies) and up to 1.0. A state with fewer than two unpaired electrons had our DFT code's light search for lower electronic states, and its standard one lowered none of 180 such states. In 139 defects, VASP's r²SCAN levels on the same structures differed by 0.02 eV on average (0.8% of the first layer's HSE06 gap). In 73 cases drawn at random, a wider search from another seed found a passivated form over 0.1 eV lower in r²SCAN for 21, by up to 3.44 eV (74% of its binding energy). In 69 cases, VASP's r²SCAN binding energy on the same structures differed by 0.03 eV on average (0.5%).", "notes": ["The stack was built round an H atom at this site, so a larger passivant may have less room than one that was there as the insulator grew.", "In each charge the search preferred forms in which the passivant stays as a cap on that atom. One with other bonds can be lower.", "In HSE06's charge −1 the passivant has left the defect's own atoms, and bonds to Si4.", "In HSE06's charge −2 the passivant has left the defect's own atoms, and bonds to Si4.", "Where a charge has rebonded, that goes into its binding and reaction energies too.", "At a level outside the gap of Si₀.₅Ge₀.₅, one of the two charges would in time give its carrier to those bands. It stays at the defect here, since this thin cell's gap is wider or its own atoms hold it.", "With the passivant: In HSE06's charge −1 and −2 every held start rebonded, so that the defect left the site at which it was made, or spread into the glass. A level to a charge that stayed includes that rearrangement, which needn't be undone when the carrier returns.", "With the passivant: In HSE06's charge −1 and −2 the defect's rebonding has left Ge5 short of a bond, about 5 Å away and 0.5 Å into the Si₀.₅Ge₀.₅ from interface 2, relaxed Si₀.₅Ge₀.₅(001) under SiO₂. A carrier on such an atom counts as staying at the defect, but the place given and the model of the images don't follow it there. ", "With the passivant: The defect may have further levels in its own layer's wider gap, since a charge whose orbital lies in the bands of Si₀.₅Ge₀.₅ can't be kept on it here.", "With the passivant: In charge −1 it lies 0.6 Å into the amorphous SiO₂ from interface 2, relaxed Si₀.₅Ge₀.₅(001) under SiO₂."], "conventions": "Edges, levels and orbitals count from each functional's own valence edge of Si₀.₅Ge₀.₅, where that layer comes nearest to the bare defect. A built-in field makes that edge vary with depth, which moves any energy that changes the charge. A binding energy is what it takes to remove the passivant, and a reaction energy is negative where passivation gives energy off. An energy at an edge or at mid-gap has the Fermi level there in Si₀.₅Ge₀.₅, and each defect in its lowest held charge. Atoms keep their numbers in the clean stack, added ones follow those, and z runs across the layers. Each near atom is at its periodic image nearest the defect, so a bond may cross the cell's edge. An IAO charge is an atom's charge in our DFT code's intrinsic atomic orbitals.", "band_edges_eV": {"HSE06": {"Si₀.₅Ge₀.₅": {"valence": 0.0, "conduction": 0.93}, "amorphous SiO₂": {"valence": -4.26, "conduction": 3.21}}, "HISS": {"Si₀.₅Ge₀.₅": {"valence": 0.0, "conduction": 1.18}, "amorphous SiO₂": {"valence": -4.79, "conduction": 3.75}}, "TASK": {"Si₀.₅Ge₀.₅": {"valence": 0.0, "conduction": 0.9}, "amorphous SiO₂": {"valence": -4.02, "conduction": 4.48}}, "r²SCAN": {"Si₀.₅Ge₀.₅": {"valence": 0.0, "conduction": 0.6}, "amorphous SiO₂": {"valence": -3.64, "conduction": 2.73}}, "G₀W₀ from HSE06, in the bulk crystal, on HSE06's scale, with no like correction to the defect's levels": {"known_error": "G₀W₀'s edges aren't shown to be better than the hybrids'. It has no vertex terms or vibrations, its gap of Si is 1.41 eV, or 26% over the 1.12 measured at room temperature, and a start from r²SCAN made seven crystals' gaps 6 to 15% narrower.", "Si₀.₅Ge₀.₅": {"valence": -0.55, "conduction": 0.62}}}, "binding_energy_eV": {"against a free OH radical": {"with both in charge 0": {"HSE06": 3.72, "HISS": 3.78, "r²SCAN": 3.84}, "with both in charge −1": {"HSE06": 2.31, "HISS": 2.41, "r²SCAN": 2.57}, "at the valence edge": {"HSE06": 3.72, "HISS": 3.78, "r²SCAN": 3.75}, "at mid-gap": {"HSE06": 3.4, "HISS": 3.63, "r²SCAN": 3.45}, "at the conduction edge": {"HSE06": 2.93, "HISS": 3.04, "r²SCAN": 3.15}}}, "reaction_energy_at_mid-gap_eV": {"exchanging atoms with O₂ molecules and H₂ molecules": {"HSE06": -3.01, "HISS": -3.4, "r²SCAN": -3.0}, "from H₂O, giving off 1/2 H₂": {"HSE06": -0.39, "HISS": -0.64, "r²SCAN": -0.52}}, "effect on the gap of Si₀.₅Ge₀.₅": {"bare, it has a deep level in the gap; with the passivant, it is neutral across the gap": ["HSE06", "HISS"], "bare, it has the charge −1 across the gap, as a fixed charge or an ionised acceptor; with the passivant, it is neutral across the gap": ["TASK", "r²SCAN"]}, "lowest_held_charges_as_the_Fermi_level_rises_through_that_gap": {"bare": {"HSE06": ["0", "−1"], "HISS": ["0", "−1"], "TASK": ["−1"], "r²SCAN": ["−1"]}, "passivated": {"HSE06": ["0"], "HISS": ["0"], "TASK": ["0"], "r²SCAN": ["0"]}}, "charge_transition_levels_eV": {"bare": {"+1/0": {"HSE06": -0.48, "HISS": -0.38, "TASK": -0.88, "r²SCAN": -0.71}, "0/−1": {"HSE06": 0.14, "HISS": 0.44, "TASK": -0.04, "r²SCAN": -0.09}}, "passivated": {"0/−1, which are never the lowest together in HSE06": {"HSE06": 1.55, "HISS": 1.81, "TASK": 1.58, "r²SCAN": 1.18}, "0/−2": {"HSE06": 1.2, "HISS": 1.48, "TASK": 1.13, "r²SCAN": 0.88}, "−1/−2, which are never the lowest together in HSE06": {"HSE06": 0.85, "HISS": 1.14, "TASK": 0.68, "r²SCAN": 0.58}}}, "agreement_of_the_functionals": {"spread_of_the_binding_energy_at_mid-gap": "0.23 eV, or 7% of HSE06's binding energy", "all_give_the_reaction_with_the_elements_one_sign": true}, "bare_at_mid-gap_in_HSE06": [{"charge": "−1", "net_spin_moment_mu_B": 0, "atoms": [{"atom": "Ge3", "bonds_angstrom": {"Si108": 2.394, "Si12": 2.464, "Ge11": 2.534}, "bond_angles_degrees": [86.6, 97.1, 101.0], "iao_charge": -0.3, "iao_charge_in_the_clean_stack": -0.03}], "largest_move_of_a_host_atom_angstrom": {"within 5 Å": 0.45, "beyond": 0.14}, "localised_orbitals": [{"eV": -0.3, "spin": "both", "filling": 1.0, "share_on_the_near_atoms": 0.6, "largest_shares": {"Ge3": 0.34, "Si12": 0.08}}], "included_correction_for_periodic_images_eV": 0.05}], "passivated_in_HSE06": [{"charge": "0", "net_spin_moment_mu_B": 0, "atoms": [{"atom": "O213", "bonds_angstrom": {"H214": 0.96, "Ge3": 1.784}, "bond_angles_degrees": [109.6], "iao_charge": -0.79}, {"atom": "H214", "bonds_angstrom": {"O213": 0.96}, "iao_charge": 0.38}, {"atom": "Ge3", "bonds_angstrom": {"O213": 1.784, "Si108": 2.339, "Si12": 2.403, "Ge11": 2.487}, "bond_angles_degrees": [98.7, 101.6, 108.1, 112.3, 116.0, 120.2], "iao_charge": 0.39, "iao_charge_in_the_clean_stack": -0.03}], "new_bonds_angstrom": {"Ge3–O213": 1.78, "O213–H214": 0.96}, "largest_move_of_a_host_atom_angstrom": {"within 5 Å": 0.17, "beyond": 0.08}, "included_correction_for_periodic_images_eV": 0.0, "near_atoms_angstrom": {"O213": [0.55, 0.17, 0.02], "H214": [0.22, 0.65, -0.74], "Ge3": [-0.77, -0.82, 0.72], "O200": [-1.83, 1.47, -1.6], "Si108": [-2.34, -1.64, -0.8], "Si12": [0.46, -2.33, 2.13], "Ge11": [-2.29, 0.52, 2.15], "O110": [1.2, 2.96, 0.68], "O177": [0.45, 1.63, -2.84], "O111": [3.12, 1.22, 0.64], "Si122": [-1.03, 2.24, -2.78], "O172": [-3.37, -0.57, -1.47], "Si4": [2.64, 2.62, 0.0], "O211": [-1.93, -2.66, -1.99], "Si136": [-3.4, 1.03, -1.6], "O191": [2.57, 2.48, -1.64], "Ge20": [1.83, -0.83, 3.43], "Si15": [3.47, 0.28, 1.93], "O163": [-3.13, -2.47, 0.34], "Si118": [2.04, 1.87, -3.06], "O210": [2.78, 0.47, -3.42]}}, {"charge": "−1", "net_spin_moment_mu_B": 1, "atoms": [{"atom": "O213", "bonds_angstrom": {"H214": 0.965, "Si4": 1.649}, "bond_angles_degrees": [118.4], "iao_charge": -0.83}, {"atom": "H214", "bonds_angstrom": {"O213": 0.965}, "iao_charge": 0.4}, {"atom": "Ge3", "bonds_angstrom": {"Si108": 2.357, "Si12": 2.401, "Ge11": 2.458}, "bond_angles_degrees": [97.7, 110.7, 114.9], "iao_charge": -0.05, "iao_charge_in_the_clean_stack": -0.03}, {"atom": "Si4", "bonds_angstrom": {"O111": 1.605, "O110": 1.614, "O213": 1.649, "O191": 1.651}, "bond_angles_degrees": [103.2, 107.0, 107.1, 107.7, 114.8, 116.3], "iao_charge": 1.79, "iao_charge_in_the_clean_stack": 1.47}, {"atom": "Ge5", "bonds_angstrom": {"H112": 1.56, "Si14": 2.433, "Ge13": 2.483}, "bond_angles_degrees": [94.8, 95.3, 105.1], "iao_charge": -0.18, "iao_charge_in_the_clean_stack": -0.05}], "new_bonds_angstrom": {"Si4–O213": 1.65, "O213–H214": 0.96}, "broken_bonds_angstrom": {"Si4–Ge5": 3.45}, "largest_move_of_a_host_atom_angstrom": {"within 5 Å": 1.19, "beyond": 0.3}, "hirshfeld_spins": {"Ge3": 0.49}, "hyperfine_couplings_MHz": [{"atom": "Ge3", "isotope": "Ge-73", "isotropic": -244.5, "principal_values": [-296.6, -218.7, -218.2]}, {"atom": "O213", "isotope": "O-17", "isotropic": -92.2, "principal_values": [-107.6, -84.6, -84.5]}, {"atom": "Si17", "isotope": "Si-29", "isotropic": -47.0, "principal_values": [-56.1, -43.1, -41.8]}, {"atom": "Si12", "isotope": "Si-29", "isotropic": -32.7, "principal_values": [-41.8, -29.7, -26.5]}], "localised_orbitals": [{"eV": 0.12, "spin": "up", "filling": 1.0, "share_on_the_near_atoms": 0.51, "largest_shares": {"Ge3": 0.28, "Ge5": 0.12, "Ge11": 0.05, "O213": 0.05}}, {"eV": 1.42, "spin": "down", "filling": 0.0, "share_on_the_near_atoms": 0.38, "largest_shares": {"Ge3": 0.19, "Si12": 0.05, "Ge11": 0.04, "Si17": 0.03}}], "included_correction_for_periodic_images_eV": 0.0}, {"charge": "−2", "net_spin_moment_mu_B": 0, "atoms": [{"atom": "O213", "bonds_angstrom": {"H214": 0.984, "Si4": 1.622}, "bond_angles_degrees": [114.1], "iao_charge": -0.87}, {"atom": "H214", "bonds_angstrom": {"O213": 0.984}, "iao_charge": 0.33}, {"atom": "Ge3", "bonds_angstrom": {"Si108": 2.35, "Si12": 2.388, "Ge11": 2.451}, "bond_angles_degrees": [92.7, 107.1, 108.8], "iao_charge": -0.4, "iao_charge_in_the_clean_stack": -0.03}, {"atom": "Si4", "bonds_angstrom": {"O111": 1.617, "O213": 1.622, "O110": 1.63, "O191": 1.668}, "bond_angles_degrees": [93.6, 104.8, 107.0, 113.4, 116.8, 120.6], "iao_charge": 1.77, "iao_charge_in_the_clean_stack": 1.47}, {"atom": "Ge5", "bonds_angstrom": {"H112": 1.556, "Si14": 2.431, "Ge13": 2.487}, "bond_angles_degrees": [94.6, 96.6, 105.8], "iao_charge": -0.17, "iao_charge_in_the_clean_stack": -0.05}], "new_bonds_angstrom": {"Si4–O213": 1.62, "O213–H214": 0.98}, "broken_bonds_angstrom": {"Si4–Ge5": 3.28}, "largest_move_of_a_host_atom_angstrom": {"within 5 Å": 0.98, "beyond": 0.36}, "localised_orbitals": [{"eV": 0.22, "spin": "both", "filling": 1.0, "share_on_the_near_atoms": 0.67, "largest_shares": {"Ge3": 0.29, "H214": 0.11, "Si12": 0.07}}], "included_correction_for_periodic_images_eV": 0.19}], "hydrogen's_vibrations_in_r²SCAN": {"charge": "0", "stretches_with_only_that_bond's_atoms_moving_per_cm": [{"bond": "O213–H214", "length_angstrom": 0.964, "with_H": {"harmonic": 3782, "anharmonic_fundamental": 3611}, "with_D": {"harmonic": 2753, "anharmonic_fundamental": 2662}}]}, "higher_forms_with_the_passivant": {"charge 0": {"r²SCAN": [{"eV_higher": 0.03, "net_spin_moment_mu_B": 0, "new_bonds_angstrom": {"Ge3–O213": 1.78, "O213–H214": 0.96}}, {"eV_higher": 0.78, "net_spin_moment_mu_B": 0, "new_bonds_angstrom": {"Ge3–O213": 2.08, "Si4–O213": 1.73, "O213–H214": 0.99}, "broken_bonds_angstrom": {"Si4–Ge5": 3.57}}, {"eV_higher": 0.82, "net_spin_moment_mu_B": 0, "new_bonds_angstrom": {"Ge3–O213": 2.13, "Si4–O213": 1.73, "O213–H214": 0.97}, "broken_bonds_angstrom": {"Si4–Ge5": 3.56}}]}, "charge −1": {"r²SCAN": [{"eV_higher": 0.08, "net_spin_moment_mu_B": 1, "new_bonds_angstrom": {"Si4–O213": 1.65, "O213–H214": 0.96}, "broken_bonds_angstrom": {"Si4–Ge5": 3.44}}]}}, "run_times": ["r²SCAN relaxation in our DFT code, 6 runs (211 to 212 atoms): 49 to 335 s each on 16 vCPUs (AMD EPYC, Intel Xeon).", "search of the defect's forms with the learned potential PET-MAD, 3 runs (211 to 213 atoms): 246 to 613 s each on 16 vCPUs (AMD EPYC).", "r²SCAN single point with a search for lower states in our DFT code, 4 runs (211 to 212 atoms): 129 to 310 s each on 16 vCPUs (AMD EPYC, Intel Xeon).", "r²SCAN rough single points on the proposed forms in our DFT code, 3 runs (211 to 213 atoms): 33 to 122 s each on 16 vCPUs (AMD EPYC, AMD EPYC 9755, Intel Xeon 6975P-C).", "HSE06 relaxation in our DFT code, 4 runs (211 to 212 atoms): 303 to 751 s each on 16 vCPUs (AMD EPYC, Intel Xeon).", "HSE06 single point with a search for lower states in our DFT code, 4 runs (212 to 213 atoms): 34 to 38 s each on one H100.", "HSE06 single point with a search for lower states in our DFT code, 3 runs (211 atoms): 487 to 883 s each on 32 vCPUs (AMD EPYC, Intel Xeon).", "HISS single point with a search for lower states in our DFT code, 3 runs (211 atoms): 709 to 1,340 s each on 32 vCPUs (Intel Xeon).", "HISS single point with a search for lower states in our DFT code (212 atoms): 56 s on one H200.", "TASK single point with a search for lower states in our DFT code, 4 runs (211 to 212 atoms): 108 to 173 s each on 16 vCPUs (AMD EPYC).", "r²SCAN relaxation in our DFT code, 18 runs (212 to 213 atoms): 11 to 26 s each on one H100.", "relaxations with a learned potential, and not DFT, 6 runs (213 atoms): 6 to 18 s each on one shared H100.", "r²SCAN single point with a search for lower states in our DFT code, 3 runs (213 atoms): 11 to 13 s each on one H100.", "HSE06 relaxation in our DFT code, 3 runs (213 atoms): 16 to 27 s each on one H100.", "HISS single point with a search for lower states in our DFT code, 3 runs (213 atoms): 48 to 49 s each on one H100.", "TASK single point with a search for lower states in our DFT code, 3 runs (213 atoms): 11 to 14 s each on one H100.", "r²SCAN displacements of hydrogen in our DFT code (213 atoms): 434 s on 16 vCPUs (AMD EPYC 9755)."]}